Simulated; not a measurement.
{"step": "Si3H8* + Br* → SiH3SiH2SiH2* + HBr*", "face": "Mo₅Si₃(110)", "about": "Part of a network of reactions for the thermal atomic layer deposition of Mo5Si3 on itself. The slab was cut from the crystal at rev-vdW-DF2's lattice (a = 9.661, c = 4.905 Å), and is 6.8 Å thick, with its lowest 39% of atoms held and Si outermost. In rev-vdW-DF2 it had the lowest surface energy of 18 endings of 3 low-index faces that aren't polar, each in its smallest cell, at chemical potentials midway between those of the film's equilibria with its two neighbouring solids. In rev-vdW-DF2's tests of this slab with Cl, CO and an adatom, a finer k-mesh than the energies' moved an energy of adsorption by up to 0.01 eV (0.7%), a wider cell (where the site was the same) by 0.010 eV (0.5%), and more held layers by 0.11 eV (5.8%), where the percentages are of those energies' mean size.", "method": "Plane-wave PAW DFT in our DFT code. rev-vdW-DF2 made the structures and vibrations, from starts that learned potentials proposed, and r²SCAN+rVV10, optB88-vdW and RPBE are single points on those structures. optB88-vdW is close kin to rev-vdW-DF2, so their agreement shows little, and RPBE has no dispersion, so it binds large fragments too weakly. A star marks what is adsorbed. Each fragment is alone in its cell on a clean face, where a film that grows is crowded and rough. Energies are electronic, with no zero-point energy unless they say so. The slab is Mo30Si24, with its lowest 21 atoms held, in a cell of 1.01 nm² by 22.5 Å, with a dipole correction. Its k-mesh is 2×2 shifted for structures and 3×3 for energies, which are extrapolated from a Gaussian smearing of 0.2 eV. Each energy had a search for lower electronic states. rev-vdW-DF2's also tested for a magnet, and the other methods have spin only where it found one. Wavenumbers are with the slab held still, so by the reduced mass the stretch of a bond to one of its atoms is too low, by up to about half where that atom is much the lighter. Reactants and products are each at their lowest found, and apart, from runs that aren't among those timed here. For a metal complex that any cycle doses, a whole silane, H2, O2, O3 and N2O, that is only among the forms in which it lands from the gas. Atoms count as bonded within 1.22 times the sum of their covalent radii plus 0.1 Å, and hollows of different stacking aren't told apart.", "search": "The learned potential PET-MAD began 18 scans and 40 guesses with the bonds half made, and refined the lowest, which it also tried at 24 other places. Another learned potential climbed from 32 copies of the lowest tops. DFT tried 2 of the lowest paths, and a lower one may exist. Moves between sites and conformers are taken to be faster than the step. One calculator jumped between all these structures, which is the likely cause of any warning on its trajectory's energy.", "known_errors": ["Against 15 barriers of small molecules on Ru, Rh, Ir and NiAl, derived from measurements (three are those of functionals that match molecular beams, one of them RPBE), the mean absolute error was 0.41 eV (46% of the mean size) in rev-vdW-DF2, 0.50 (55%) in r²SCAN+rVV10, 0.35 (39%) in optB88-vdW and 0.16 (18%) in RPBE. On average rev-vdW-DF2 put the 7 from the gas 0.56 eV (77%) too low, the 5 splittings on the surface 0.29 eV (31%) too low and the 3 recombinations 0.28 eV (22%) too high. In rev-vdW-DF2, 29 differences between them of over 0.2 eV (0.87 on average) were 58% off, and 86% had the right sign. So rev-vdW-DF2 missed our pass mark (0.2 eV and 25%, with differences under 50% off and 85% right in sign). RPBE met it. Trends between faces are barely tested. No measured case had a halogen, a precursor or a large ligand, or was on Mo or a silicide.", "A random 162 steps were searched again on PET-MAD alone, about three times as hard and from another seed. In rev-vdW-DF2 its top was over 0.1 eV lower (about 14% of a typical barrier) in 24, and that much higher in 11. Only 10 of the lower ones were converged saddles that lead to the products, and those were at most 0.5 eV lower.", "As a test of the program alone, VASP made r²SCAN+rVV10 single points on the same structures for 1099 steps of smaller fragments without spin. Its barriers differed from our DFT code's by a mean 0.004 eV (0.6% of their mean size), and by at most 0.03."], "outcome": "On the lowest proposed path DFT couldn't converge this step's saddle, so the barrier is only an estimate, which may be too high or too low. The top is no stationary point: DFT relaxed it with its reacting coordinates held where PET-MAD's path was highest, and with springs on any other bond within the adsorbate that was about to part. ", "in_rev-vdW-DF2": {"apart": {"Br*": "Br to 2 Mo", "HBr*": "no bond to the slab", "SiH3SiH2SiH2*": "Si to 1 Mo and 1 Si; Si to 2 Mo and 1 Si (×2); H to 1 Mo (×3)"}, "at_the_top": {"bonds_to_the_slab_Å": {"Si1–Mo(s)": [2.52, 2.71], "H3–Mo(s)": [1.76], "H4–Mo(s)": [1.83], "Si8–Mo(s)": [2.53, 2.69], "H10–Mo(s)": [1.83], "Br12–Si(s)": [2.85]}, "own_bonds_Å": {"Si1–H2": 1.51, "Si1–H3": 1.77, "Si1–H4": 1.63, "Si1–Si5": 2.38, "Si5–H6": 1.5, "Si5–H7": 1.5, "Si5–Si8": 2.38, "Si8–H10": 1.64, "Si8–H11": 1.5, "H9–Br12": 1.66}, "bader_charge_e": -0.71, "bader_charges_e": {"Si1": 1.22, "Si5": 1.29, "Si8": 0.99, "Br12": -0.31}, "work_function_eV": {"clean": 4.92, "with_it": 4.96}, "d_band_centre_of_the_bonded_atoms_when_clean_eV": -0.32, "largest_move_of_a_slab_atom_Å": 0.22, "wavenumbers_cm-1": "627i 21 55 72 75 145 150 183 211 235 245 253 339 369 426 434 515 524 570 585 629 642 662 719 784 804 871 1318 1356 1462 1532 1659 2049 2071 2097 2112"}}, "notes": ["Si3H8* has no energy, as it relaxed to SiH2SiH2SiH2* + 2 H*."], "run_times": ["a search for a fragment's poses with the learned potential PET-MAD (65 atoms): 740 s on 16 vCPUs (Intel Xeon).", "a search for a step's saddles with the learned potential PET-MAD (66 atoms): 1,864 s on 16 vCPUs (AMD EPYC).", "rev-vdW-DF2 search for a saddle and its ends in our DFT code, with the learned potential PET-MAD choosing the steps (66 atoms): 854 s on 16 vCPUs (Intel Xeon).", "rev-vdW-DF2 relaxation of a slab in our DFT code (54 atoms): 20 s on 16 vCPUs (AMD EPYC).", "rev-vdW-DF2 single point on a slab in our DFT code, with a search for lower electronic states, 3 runs (54 to 66 atoms): 14 to 153 s each on 16 vCPUs (AMD EPYC, Intel Xeon).", "r²SCAN+rVV10 single point on a slab in our DFT code, with a search for lower electronic states, 2 runs (54 to 66 atoms): 77 to 105 s each on 16 vCPUs (AMD EPYC, Intel Xeon).", "optB88-vdW single point on a slab in our DFT code, with a search for lower electronic states, 2 runs (54 to 66 atoms): 19 to 36 s each on 16 vCPUs (AMD EPYC).", "RPBE single point on a slab in our DFT code, with a search for lower electronic states, 2 runs (54 to 66 atoms): 16 to 24 s each on 16 vCPUs (AMD EPYC, Intel Xeon).", "searches for saddles and their ends with a learned potential, and not DFT (66 atoms): 27 s on one shared H100.", "rev-vdW-DF2 force constants of an adsorbate by finite differences in our DFT code, 2 runs (66 atoms): 283 to 363 s each on 16 vCPUs (AMD EPYC)."]}